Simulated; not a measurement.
{"formula": "Ti6Pt7Al16", "space_group": "Fm-3m", "property": "surface energy and work function", "of": {"face": "(1 1 0)", "terminations": ["Ti2Al2, with 2 Al at 0.56 Å beneath it as cut", "Ti2Pt3Al8, with Ti2Al2 at 1.51 Å beneath it as cut"]}, "method": {"name": "r²SCAN on a slab", "program": "dft", "known_error": "In our r²SCAN tests, work functions were 0.2 eV too low on average and up to 0.7 (37 faces of 16 crystals), and five elements' mean surface energies within 21% of measurement; compounds' are untested."}, "notes": ["The surface stress is rough: in our test on one face of a metal, it went from 0.8 to 1.9 N/m with the mesh and the thickness.", "The cut breaks 17.2 Al–Al (2.75 to 3.06 Å), 13.4 Pt–Al (2.48 to 2.67 Å), 11.5 Ti–Al (2.77 to 3.25 Å), 7.7 Ti–Pt (3.18 Å) and 5.7 Ti–Ti (2.98 Å) bonds per nm², for the two new faces together.", "The slab's two sides differ, so its energy and stress are their means, and any pair of numbers is in the order of the terminations.", "The slab is bare and stoichiometric. A learned potential (PET-OMat) chose its cut and starting positions, from which r²SCAN relaxed it, with its middle held. A reconstruction may have been missed, and no other thickness was tried.", "The values leave out spin–orbit coupling."], "values": {"mean_surface_energy_J_per_m2": 1.72, "work_function_eV": [4.43, 4.54], "mean_tensile_surface_stress_averaged_over_directions_N_per_m": 2.9, "outer_atoms_move_out_from_slab_middle_A": [{"Ti": -0.49, "Al": 0.02}, {"Al": {"least": 0.04, "greatest": 0.18}, "Pt": {"least": -0.2, "greatest": -0.07}, "Ti": -0.18}]}, "structure": {"cell": {"a": 12.159}, "sites": [["Ti", "24e", 0.3269, 0, 0], ["Pt", "4a", 0, 0, 0], ["Pt", "24d", 0, 0.25, 0.25], ["Al", "32f", 0.1201, 0.1201, 0.1201], ["Al", "32f", 0.3389, 0.3389, 0.3389]], "relaxed_in": "r²SCAN", "starting_structure": "a calculated one from the Materials Project", "slab": {"atoms": 87, "thickness_A": 12.9, "surface_cell": {"a": 8.6, "b": 12.16, "gamma": 90.0}}}, "ground_state": {"method": "r²SCAN", "program": "dft", "energy_above_hull_meV_per_atom": 0, "magnetic_order": "none"}, "notes_on_the_results": {"notes": ["Another cut of this face gives 1.68 J/m², as the mean of its two sides."]}, "run_times": {"this_property": ["The learned potential PET-OMat, first guess at the structure, which DFT may not use (29 atoms): 11 s on 4 vCPUs (AMD EPYC).", "The learned potential PET-OMat, screening and relaxations of candidate slabs, 4 runs: from 76 s (at most 112 atoms, 1 face) to 3.5 min (at most 200 atoms, 3 faces) on 16 vCPUs (AMD EPYC), summing to 8.6 min.", "r²SCAN relaxation in a fixed cell, 5 runs (cell with vacuum): from 38 s (58 atoms, 25 k-points, 6 steps) to 2.7 min (87 atoms, 15 k-points, 8 steps) on 16 vCPUs (AMD EPYC), summing to 6.7 min.", "r²SCAN single point, 8 runs: from 44 s (58 atoms, 49 k-points, cell with vacuum) to 2.6 min (87 atoms, 35 k-points, cell with vacuum) on 16 vCPUs (AMD EPYC), summing to 9.9 min.", "Together these used 6.7 vCPU-hours.", "These runs were for 5 cuts of its faces together."]}}